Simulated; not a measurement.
{"film": "Al3Ti", "face": "Al₃Ti(110)", "precursor": "TiI4", "co_reactants": ["AlH3(N(CH3)3)"], "about": "A calculated cycle of thermal atomic layer deposition (ALD), in growth on one face of the film itself, so it says nothing of nucleation on another material. Its values are calculated, and use a measurement only where they say so. The precursor and the process may never have been tried, and volatility wasn't calculated. * marks an adsorbed species, (g) a gas and (s) a solid. Formulas show which atoms are joined, and no multiple bonds.", "caveat": "In rev-vdW-DF2's tests of this slab with Cl, CO and an adatom, a finer k-mesh than the energies' moved an energy of adsorption by up to 0.03 eV (1.9%), a wider cell (where the site was the same) by 0.007 eV (0.5%), and more held layers by 0.07 eV (4.5%), where the percentages are of those energies' mean size.", "series": ["Thermal ALD on Al₃Ti(110) with AlH3(N(CH3)3), in which the metal's precursor changes", "Thermal ALD on Al₃Ti(110) from TiI4, in which the co-reactant changes", "Thermal ALD from TiI4 and AlH3(N(CH3)3), in which the film or its face changes"], "conditions": "TiI4 at 10 Pa for 2 s, then AlH3(N(CH3)3) at 100 Pa for 10 s, each followed by 5 s in vacuum.", "method": {"slab": "The slab was cut from the crystal at rev-vdW-DF2's lattice (a = 3.833, c = 8.610 Å), and is 8.1 Å thick, with its lowest 57% of atoms held and Al outermost. In rev-vdW-DF2 it had the lowest surface energy of 23 endings of 9 low-index faces that aren't polar, each in its smallest cell, at chemical potentials midway between those of the film's equilibria with its two neighbouring solids.", "dft": "Plane-wave PAW DFT in our DFT code. Each adsorbed fragment and each step was calculated alone on a slab about 11 to 14 Å wide. Learned potentials proposed poses and paths, and rev-vdW-DF2 gave the structures and the adsorbates' harmonic vibrations. r²SCAN+rVV10, optB88-vdW and RPBE are single points on those. optB88-vdW is close kin to rev-vdW-DF2, so their agreement shows little. RPBE has no dispersion, and can leave a molecule unbound on those structures, which acts as a false barrier to its landing, so its kinetics means little for bulky precursors.", "network": "The steps were listed by rule: the loss of each ligand, the scissions of small fragments, chosen transfers of H and of ligands, and the ways to volatile products. A step outside that list may be faster. A metal complex or silane that any of our cycles doses is taken only in the pose in which it lands, even where a step makes it on the face. Some have a form that is lower by 0.2 to about 2 eV, so such a step can be far too slow. A larger ligand breaks down only by the one or two routes that a rough search with the learned potential PET-MAD found easiest, and takes H in one order. That choice matters: for one Ru precursor, adding other cycles' carbon fragments cut the growth 7 to 600 times, and the precursor's own deposition thousands of times. The co-reactant by itself runs on all this cycle's steps, which depend on the precursor's ligands, so its own deposit, and whether growth counts as self-limited, can differ greatly between cycles on one face.", "rates": "Harmonic transition-state theory, on the adsorbates' own modes less a saddle's lowest, with those under 50 cm⁻¹ raised to that, and ideal gases with their full entropy. There's no tunnelling, and equivalent paths count once. Diffusion and a molecule's landing in its adsorbed state are assumed to have no barrier. An atom joins or leaves a solid, with no barrier, as a bare adatom. On a flat face a lone one usually lies well above the solid, so the last ligand may leave more easily at a real step or island. A metal atom can also do so with one of the face's O, as at a kink, and in a further run with one halogen. Either can give etching, which may or may not be real. Where DFT's layers of a compound film's own elements, or of Al or Zn, gather into islands, atoms also pass straight between those and the solids, which can speed etching as well as growth, though a step's values are a lone adatom's. Other atoms first have to leave theirs.", "simulation": "Our own mean-field rate equations, with 15 sites a nm² and nothing fitted to measurements, ran from the clean face for up to 100 cycles. Residues can go on building up for thousands, so even a growth that isn't marked as still changing may later fall, or stop. By-products never return, one with a metal, Si or B but no C or H leaves no faster than its vapour pressure in that functional allows (where it isn't also a reactant, and the calculated solids and 100 Pa of O2 can make it up; RPBE's is often many powers of ten above the others', and can give false etching), and the face keeps its structure. In a cycle, residues stay on top and block the face, and a solid that their chemical potentials favour is only noted. The precursor was also run by itself, on the steps that all its cycles on this face share, and once more with its metal's carbides, nitrides, oxides and phosphides free to grow and one atomic layer of the film within reach. Any carbon of its own can also become graphite, with no barrier, in a third such run, and in no other. In those three its own O, and its N except on a nitride, are crowded as its other fragments are. No other solid has a surface of its own, so the model can miss the growth of an oxide that ends a real window. The cycles ended sooner only where they repeated exactly, or were very slow to integrate. Any others are marked as still changing if their deposit varied by over 5% plus 0.005 atoms a nm² in the last 30, unless they swing. A swing's mean can depend on the time steps. The metal and each calculated compound of the film's two elements can grow, with no barrier to nucleation or to mixing, though a bare metal atom reaches a compound only through its pure solid, and one atomic layer of the earlier film can react in each cycle, or in the whole of a reactant's run by itself. Many windows rest on that depth. Bare foreign adatoms that are under 1e-20 a site name no solid, unless the face also holds islands of them, or bare carbon chains. A gas whose solids weren't calculated is assumed to have another halide's vapour pressure: TiI3 takes TiBr3's. In rev-vdW-DF2 at 300 °C, 37 pairs of one metal's like chlorides, bromides and iodides, of which at least one was under 100 Pa, differed by a mean 0.8 powers of ten (6% of the free energy of vaporisation), and Mo's and Rh's fluorides by up to 4.", "crowding": "A fragment's binding weakens as in DFT's layers of it, or of one with the same two or more atoms other than H, and steeply beyond the densest, which a small cell can make too sharp for a large ligand. Any other, and NH3, is raised by the layer's spreading pressure times its van der Waals footprint, and if it's volatile by at most its binding. Any attraction in DFT's layers is left out, unless single atoms gather into islands. A gas with a calculated vapour pressure counts as volatile above 1e-4 Pa, a sharp switch that can itself start or stop the growth. Only this cycle's own layers lend their curves, so another cycle on this face may crowd the same fragment differently. A molecule that may lie on top of the layer takes almost no room, so one that evaporates slowly can pile up past a layer. A metal complex's saddle is raised as its reactants are, and any other by the mean of its two sides. There are no hydrogen bonds between unlike species, so NH3 and H2O are hindered too much. In 5678 of our rev-vdW-DF2 calculations of a fragment or a saddle in a layer of another, made after this rule was chosen, the mean rise was 0.52 eV, and 0.80 eV by this rule, whose mean error was 0.50 eV (77% of the rises' mean size). 40% of those layers were of O, CO, Cl or F, and 75% on pure metals. A full layer can jam, since a step's products need their whole size in it, which can give a false lack of growth. Growth can be very sensitive to those sizes: making one residue 7% smaller cut one cycle's a hundredfold, and giving fragments that differ only in H their own sizes, in place of one, moved some onsets by over 200 K, in several functionals alike. The model also assumes that H crowds only H, that bare metal atoms crowd only each other, that a co-reactant's own O, N, halogen, Si, B, Al or Zn species crowd only each other (but for O beside a halide or oxide precursor), and that all the rest crowd each other. In DFT's layers those groups do crowd each other. The assumption stands in for a real layer's defects and for reactions on top of it, so the groups' amounts can add up to more than a real face holds. One further run has a single group. Where a layer was calculated in two cells, and its lone fragment binds more strongly in the wider one than in the narrower, that gain is left out, as is any smaller repulsion. Once off its Al, the alane's amine is crowded with the precursor's residues, on its own layer's curve, but is raised by at most its binding."}, "checks_against_measurements": ["This model missed our pass mark against published processes (70% of each outcome right, and temperatures within 50 K, better than guessing their median and 75% in order). So did an earlier version, whose cases guided its changes. It ran at its own doses, on flat faces, and is fitted to no case, but wasn't built blind to any. Growth counted, self-limited or not, at any temperature that the paper tried, unless one foreign solid stayed favoured. The figures are rev-vdW-DF2's. Its new cases are too few for a pass. Of 6 processes that grew the metal, it grew it in 3, but all of those are just old cases with one more dose. In 6 that grew an oxide or a nitride, it grew no metal, but nothing else either. For 7 precursors, its temperatures of decomposition were a mean 219 K from the published ones (42% of the absolute temperature; +162 K with its sign), or 120 K (23%; +40 K) if their carbon can become graphite, against 85 K for guessing their median. Many of the published ones are only upper bounds, and one is disputed. On the old cases, which are no test of the changes, it grew the metal in 19 of the 24 that did (RPBE in 4, and rev-vdW-DF2 in 2 if every adsorbate crowds every other), and wrongly in 3 of the 11 that didn't. It was off by 78 K (16%; +58 K) in 18 lowest reported temperatures of growth, against 47 K for guessing, and by 267 K (50%; +255 K) in 8 of decomposition, or 126 K (24%; +37 K) with graphite, against 86 K. Temperatures outside 50 to 650 °C count as those ends, and without graphite 9 of the 15 precursors didn't decompose below 650 °C. Most of the processes that grew the metal burn the ligands of Ru, Rh or Ir, and none confirms the model's growth from a chloride, or of a silicide or an aluminide.", "Against the tabulated enthalpies of 26 whole reactions of 12 precursors (halides, carbonyls and RuO₄), for each molecule of precursor, the mean absolute error was 1.57 eV (47% of the mean size) in rev-vdW-DF2, 1.59 (47%) in r²SCAN+rVV10, 1.94 (57%) in optB88-vdW and 1.76 (52%) in RPBE. Every one was too far uphill in every method, so the methods' spread doesn't show this error. VASP repeated three of them in all but RPBE, and was a further 0.05 to 0.36 eV uphill (2% to 13% of the error). In rev-vdW-DF2, 93 differences between them of over 0.3 eV (5.1 on average) were 15% off, and 95% had the right sign. So rev-vdW-DF2 missed our pass mark (0.5 eV and 15%). For 3 that burn two precursors' ligands, the mean absolute error was 5.53 eV (8.9% of the mean size) in rev-vdW-DF2, 4.46 (7.1%) in r²SCAN+rVV10, 5.67 (9.1%) in optB88-vdW and 4.88 (7.8%) in RPBE. So rev-vdW-DF2 missed our pass mark (the same).", "Against 15 barriers of small molecules on Ru, Rh, Ir and NiAl, derived from measurements (three are those of functionals that match molecular beams, one of them RPBE), the mean absolute error was 0.41 eV (46% of the mean size) in rev-vdW-DF2, 0.50 (55%) in r²SCAN+rVV10, 0.35 (39%) in optB88-vdW and 0.16 (18%) in RPBE. On average rev-vdW-DF2 put the 7 from the gas 0.56 eV (77%) too low, the 5 splittings on the surface 0.29 eV (31%) too low and the 3 recombinations 0.28 eV (22%) too high. In rev-vdW-DF2, 29 differences between them of over 0.2 eV (0.87 on average) were 58% off, and 86% had the right sign. So rev-vdW-DF2 missed our pass mark (0.2 eV and 25%, with differences under 50% off and 85% right in sign). RPBE met it. Trends between faces are barely tested. No measured case had a halogen, a precursor or a large ligand, or was on Mo or a silicide.", "Against 9 binding energies of H, O and small molecules on Ru, Rh and Ir, derived from measurements, the mean absolute error was 0.33 eV (29% of the mean size) in rev-vdW-DF2, 0.49 (43%) in r²SCAN+rVV10, 0.33 (29%) in optB88-vdW and 0.29 (25%) in RPBE. In rev-vdW-DF2, all of them were too strong. RPBE's error is mostly that of NH₃ and two alkanes, which it binds too weakly or not at all. In rev-vdW-DF2, 7 differences between them of over 0.2 eV (0.61 on average) were 25% off, and 100% had the right sign. So rev-vdW-DF2 missed our pass mark (0.2 eV and 25%, with differences under 50% off and 85% right in sign). Trends between faces are barely tested. No measured case had a halogen, a precursor or a large ligand, or was on Mo or a compound."], "this_network": {"fragments": 66, "steps": {"with a saddle": 101, "with no saddle on their lowest proposed path": 1, "with an estimated top": 3, "dropped, since a fragment of theirs falls apart by itself": 1}, "layers": 15}, "how_steps_are_given": "Each functional's list is the reaction energy and the barrier (electronic, in eV), and log10 of the rate constant per second at 200, 300 and 400 °C. All are for the bare face, and count from reactants that lie apart, so crowding changes them. A rate is the constant times each reactant's coverage, and a landing's is for one site at its dose's pressure. The bonds and the prefactor are rev-vdW-DF2's, and the prefactor goes with the electronic barrier at 300 °C. The lists of fastest steps rank only scissions, chosen transfers and desorption, and not additions or most other reverse steps, which may be faster.", "cycle": {"simulation": "rev-vdW-DF2's at 150 °C", "outcome": "the cycles deposit an excess of the co-reactant's metal, off the film's composition; the co-reactant by itself, from the clean face, goes on depositing its own metal", "its last cycle's balance for each Ti atom, to two figures, without traces but with side reactions, which an endless supply of gas can make huge": "2.6e+07 AlH3(N(CH3)3)(g) + TiI4(g) → 0.99 Al3Ti(s) + 2.6e+07 Al(s) + 0.16 AlH3(g) + 0.53 AlH2I(g) + 0.16 AlHI2(g) + 1.1 AlI3(g) + 2.6e+07 N(CH3)3(g) + 3.9e+07 H2(g)", "route": "One closed route along that cycle's net flows, for one unit of Al3Ti. Others run beside it, so its net reaction needn't be the balance.", "net": {"reaction": "13/3 AlH3(N(CH3)3)(g) + TiI4(g) → Al3Ti(s) + 4/3 AlI3(g) + 13/3 N(CH3)3(g) + 13/2 H2(g)", "electronic energy, and free energy at 200, 300 and 400 °C with each gas at 1 bar, in eV": {"rev-vdW-DF2": [-0.66, -4.78, -5.57, -6.38], "r²SCAN+rVV10": [-0.64, -4.76, -5.55, -6.36], "optB88-vdW": [0.17, -3.95, -4.74, -5.55], "RPBE": [-1.66, -5.78, -6.57, -7.38]}, "agreement": "The functionals agree on the sign at 300 °C, where they differ by up to 1.83 eV, or 33% of its mean size.", "by_other_methods": {"about": "Enthalpy at 298 K, partly from measurement. The gases and the solid's free atoms are in each method, in Gaussians, with rev-vdW-DF2's vibrations. The atoms condense by their elements' measured enthalpies of sublimation (CRC Handbook, 2000), and a compound forms from its elements in rev-vdW-DF2. It has no spin–orbit coupling, whose lowering of a heavy atom would put deposition further downhill. No rate or simulation uses it. Against the tabulated enthalpies of 12 reductions of gaseous halides and oxides by H₂, the mean absolute error was 0.46 eV (20% of the mean size) in ωB97M-V, 0.55 (23%) in ωB97M(2) and 0.35 (15%) in CCSD(T). So ωB97M-V missed our pass mark (0.5 eV and 15%). On the 26 reactions by which the slabs' methods were checked, the mean absolute error was 0.72 eV (21% of the mean size) in ωB97M-V, 0.85 (25%) in ωB97M(2) and 0.32 (9.4%) in CCSD(T). On the 3 that burn ligands, the mean absolute error was 1.68 eV (2.7% of the mean size) in ωB97M-V, 1.68 (2.7%) in ωB97M(2) and 0.32 (2.1%) in CCSD(T) (on the 1 that gave a value). No scored case had Rh or Ir.", "enthalpy_at_25_°C_eV": {"CCSD(T)": -0.86, "ωB97M-V": -1.51, "ωB97M(2)": -0.53}}}, "doses": [{"dose": "TiI4", "sum": "TiI4(g) + 13/3 Al* → Al3Ti(s) + 4/3 AlI3(g)", "steps": [{"step": "TiI4(g) → TiI4*", "rev-vdW-DF2": [-2.44, 0.0, 3.5, 3.5, 3.5], "r²SCAN+rVV10": [-2.67, 0.0, 3.5, 3.5, 3.5], "optB88-vdW": [-2.42, 0.0, 3.5, 3.5, 3.5], "RPBE": [-1.05, 0.0, 3.5, 3.5, 3.5]}, {"step": "TiI4* → TiI3* + I*", "rev-vdW-DF2": [-0.1, 0.09, 11.6, 11.8, 11.9], "r²SCAN+rVV10": [-0.06, 0.04, 12.2, 12.2, 12.3], "optB88-vdW": [-0.08, 0.08, 11.7, 11.9, 12.0], "RPBE": [-0.22, 0.05, 12.1, 12.1, 12.2], "bonds_at_the_saddle": "Ti–I 3.66 Å", "log10_prefactor": 12.6}, {"step": "TiI3* → TiI2* + I*", "rev-vdW-DF2": [0.16, 0.33, 8.6, 9.2, 9.7], "r²SCAN+rVV10": [0.1, 0.3, 8.9, 9.5, 9.9], "optB88-vdW": [0.13, 0.27, 9.2, 9.7, 10.1], "RPBE": [0.01, 0.21, 9.9, 10.3, 10.6], "bonds_at_the_saddle": "Ti–I 4.68 Å", "log10_prefactor": 12.2}, {"step": "TiI2* → TiI* + I*", "rev-vdW-DF2": [0.56, 0.68, 5.0, 6.2, 7.1], "r²SCAN+rVV10": [0.5, 0.68, 4.9, 6.2, 7.1], "optB88-vdW": [0.55, 0.65, 5.3, 6.5, 7.3], "RPBE": [0.33, 0.6, 5.9, 7.0, 7.8], "bonds_at_the_saddle": "Ti–I 4.71 Å", "log10_prefactor": 12.2}, {"step": "TiI* → Ti* + I*", "rev-vdW-DF2": [0.76, 0.85, 3.4, 4.9, 6.0], "r²SCAN+rVV10": [0.86, 0.98, 2.0, 3.8, 5.0], "optB88-vdW": [0.76, 0.83, 3.5, 5.1, 6.1], "RPBE": [0.89, 0.95, 2.2, 4.0, 5.2], "bonds_at_the_saddle": "Ti–I 4.96 Å", "log10_prefactor": 12.4}, {"step": "Al* + I* → AlI*", "times": "4/3", "rev-vdW-DF2": [-0.14, 0.38, 8.3, 9.0, 9.5], "r²SCAN+rVV10": [-0.19, 0.43, 7.7, 8.5, 9.1], "optB88-vdW": [-0.15, 0.38, 8.3, 9.0, 9.5], "RPBE": [-0.2, 0.37, 8.4, 9.0, 9.5], "bonds_at_the_saddle": "Al–I 3.02 Å", "log10_prefactor": 12.3}, {"step": "AlI* + I* → AlI2*", "times": "4/3", "rev-vdW-DF2": [-0.3, 0.0, 12.8, 12.7, 12.6], "r²SCAN+rVV10": [-0.29, 0.0, 12.5, 12.5, 12.5], "optB88-vdW": [-0.29, 0.0, 12.7, 12.6, 12.6], "RPBE": [-0.2, 0.04, 11.9, 11.9, 12.0], "bonds_at_the_saddle": "Al–I 3.38 Å", "log10_prefactor": 12.7}, {"step": "AlI2* + I* → AlI3*", "times": "4/3", "rev-vdW-DF2": [0.03, 0.03, 11.8, 11.9, 12.0], "r²SCAN+rVV10": [0.06, 0.07, 11.5, 11.6, 11.7], "optB88-vdW": [0.04, 0.05, 11.7, 11.8, 11.9], "RPBE": [0.14, 0.15, 10.6, 10.9, 11.1], "bonds_at_the_saddle": "Al–I 3.01 Å", "log10_prefactor": 12.2}, {"step": "AlI3* → AlI3(g)", "times": "4/3", "rev-vdW-DF2": [2.43, 2.43, -8.1, -3.8, -0.8], "r²SCAN+rVV10": [2.47, 2.47, -8.6, -4.2, -1.1], "optB88-vdW": [2.38, 2.38, -7.5, -3.3, -0.4], "RPBE": [1.36, 1.36, 3.3, 5.7, 7.3], "log10_prefactor": 17.6}, {"step": "Ti* → Ti(s)", "reaction_energy_eV": {"rev-vdW-DF2": -0.8, "r²SCAN+rVV10": -0.58, "optB88-vdW": -0.79, "RPBE": -0.67}}, {"step": "1/3 Ti(s) + Al* → 1/3 Al3Ti(s)", "times": "3", "reaction_energy_eV": {"rev-vdW-DF2": -0.56, "r²SCAN+rVV10": -0.66, "optB88-vdW": -0.54, "RPBE": -0.55}}]}, {"dose": "AlH3(N(CH3)3)", "sum": "13/3 AlH3(N(CH3)3)(g) → 13/3 Al* + 13/3 N(CH3)3(g) + 13/2 H2(g)", "steps": [{"step": "AlH3(N(CH3)3)(g) → AlH3(N(CH3)3)*", "times": "13/3", "rev-vdW-DF2": [-1.46, 0.0, 4.9, 4.9, 4.9], "r²SCAN+rVV10": [-1.67, 0.0, 4.9, 4.9, 4.9], "optB88-vdW": [-1.39, 0.0, 4.9, 4.9, 4.9], "RPBE": [-0.62, 0.0, 4.9, 4.9, 4.7]}, {"step": "AlH3(N(CH3)3)* → AlH2(N(CH3)3)* + H*", "times": "13/3", "rev-vdW-DF2": [-0.16, 0.06, 13.0, 13.0, 13.1], "r²SCAN+rVV10": [-0.19, 0.06, 13.0, 13.0, 13.1], "optB88-vdW": [-0.12, 0.11, 12.3, 12.5, 12.6], "RPBE": [-0.11, 0.15, 11.9, 12.1, 12.3], "bonds_at_the_saddle": "Al–H 2.17 Å", "log10_prefactor": 13.5}, {"step": "AlH2(N(CH3)3)* → AlH(N(CH3)3)* + H*", "times": "13/3", "rev-vdW-DF2": [0.18, 0.42, 9.3, 10.0, 10.5], "r²SCAN+rVV10": [0.2, 0.48, 8.5, 9.4, 10.0], "optB88-vdW": [0.22, 0.46, 8.8, 9.6, 10.2], "RPBE": [0.23, 0.51, 8.3, 9.2, 9.8], "bonds_at_the_saddle": "Al–H 2.09 Å", "log10_prefactor": 13.6}, {"step": "AlH(N(CH3)3)* → Al(N(CH3)3)* + H*", "times": "13/3", "rev-vdW-DF2": [0.15, 0.51, 7.4, 8.3, 9.0], "r²SCAN+rVV10": [0.1, 0.58, 6.6, 7.7, 8.5], "optB88-vdW": [0.19, 0.49, 7.6, 8.5, 9.1], "RPBE": [0.11, 0.5, 7.5, 8.4, 9.1], "bonds_at_the_saddle": "Al–H 3.40 Å", "log10_prefactor": 12.8}, {"step": "Al(N(CH3)3)* → Al* + N(CH3)3*", "times": "13/3", "rev-vdW-DF2": [-0.16, 0.51, 8.4, 9.3, 9.9], "r²SCAN+rVV10": [-0.02, 0.73, 6.1, 7.4, 8.3], "optB88-vdW": [-0.18, 0.48, 8.7, 9.6, 10.1], "RPBE": [-0.02, 0.36, 9.9, 10.6, 11.0], "bonds_at_the_saddle": "Al–N 3.14 Å", "log10_prefactor": 13.8}, {"step": "N(CH3)3* → N(CH3)3(g)", "times": "13/3", "rev-vdW-DF2": [1.04, 1.04, 6.6, 8.3, 9.4], "r²SCAN+rVV10": [1.13, 1.13, 5.7, 7.5, 8.8], "optB88-vdW": [1.1, 1.1, 6.0, 7.8, 9.0], "RPBE": [0.27, 0.27, 13.0, 13.1, 13.1], "log10_prefactor": 17.4}, {"step": "2 H* → H2*", "times": "13/2", "note": "Its top is the highest of several saddles.", "rev-vdW-DF2": [0.25, 0.7, 6.2, 7.6, 8.6], "r²SCAN+rVV10": [0.32, 0.78, 5.4, 7.0, 8.1], "optB88-vdW": [0.21, 0.68, 6.4, 7.8, 8.8], "RPBE": [-0.02, 0.54, 7.9, 9.1, 9.9], "bonds_at_the_saddle": "H–H 0.78 Å", "log10_prefactor": 13.8}, {"step": "H2* → H2(g)", "times": "13/2", "rev-vdW-DF2": [0.05, 0.05, 11.3, 11.2, 11.1], "r²SCAN+rVV10": [0.05, 0.05, 11.3, 11.2, 11.2], "optB88-vdW": [0.06, 0.06, 11.1, 11.1, 11.0], "RPBE": [-0.01, 0.0, 11.9, 11.8, 11.6], "log10_prefactor": 11.7}]}]}, "competing_reactions": {"fastest_steps_of_each_reactant_and_ligand": {"TiI4*": [{"step": "TiI4* → TiI3* + I*", "values": "as above"}, {"step": "TiI4* + AlH2* → AlH2I* + TiI3*", "rev-vdW-DF2": [-0.28, 10.5, 10.9, 11.2], "r²SCAN+rVV10": [-0.27, 0.25, 10.4, 10.8, 11.1], "optB88-vdW": [-0.26, 0.28, 10.0, 10.5, 10.9], "RPBE": [-0.4, 0.33, 9.5, 10.1, 10.5], "bonds_at_the_saddle": "Ti–I 3.76 Å, I–Al 2.90 Å", "log10_prefactor": 13.0}, {"step": "TiI4* + Al* → TiI3* + AlI*", "rev-vdW-DF2": [0.29, 9.8, 10.3, 10.7], "r²SCAN+rVV10": [-0.25, 0.36, 9.0, 9.7, 10.2], "optB88-vdW": [-0.23, 0.28, 9.9, 10.4, 10.8], "RPBE": [-0.42, 0.29, 9.7, 10.3, 10.7], "bonds_at_the_saddle": "Ti–I 4.49 Å, I–Al 3.20 Å", "log10_prefactor": 12.9}, {"step": "TiI4* → TiI4(g)", "rev-vdW-DF2": [2.44, 2.44, -7.6, -3.3, -0.3], "r²SCAN+rVV10": [2.67, 2.67, -10.1, -5.3, -2.0], "optB88-vdW": [2.42, 2.42, -7.4, -3.1, -0.1], "RPBE": [1.05, 1.05, 7.1, 8.9, 10.1], "log10_prefactor": 18.1}], "AlH3(N(CH3)3)*": [{"step": "AlH3(N(CH3)3)* → AlH2(N(CH3)3)* + H*", "values": "as above"}, {"step": "AlH3(N(CH3)3)* → AlH3* + N(CH3)3*", "rev-vdW-DF2": [-0.12, 0.57, 7.4, 8.5, 9.2], "r²SCAN+rVV10": [-0.08, 0.7, 6.1, 7.3, 8.2], "optB88-vdW": [-0.14, 0.54, 7.7, 8.7, 9.4], "RPBE": [-0.12, 0.46, 8.6, 9.4, 10.0], "bonds_at_the_saddle": "Al–N 2.77 Å", "log10_prefactor": 13.5}, {"step": "AlH3(N(CH3)3)* → AlH3(N(CH3)3)(g)", "rev-vdW-DF2": [1.46, 1.46, 2.7, 5.3, 7.1], "r²SCAN+rVV10": [1.67, 1.67, 0.4, 3.4, 5.5], "optB88-vdW": [1.39, 1.39, 3.5, 6.0, 7.7], "RPBE": [0.62, 0.62, 11.6, 12.6, 13.1], "log10_prefactor": 18.1}], "N(CH3)3*": [{"step": "N(CH3)3* → N(CH3)3(g)", "values": "as above"}, {"step": "N(CH3)3* → CH3N(CH2)CH3* + H*", "rev-vdW-DF2": [0.29, 1.57, -2.2, 0.4, 2.3], "r²SCAN+rVV10": [0.31, 1.63, -2.8, -0.1, 1.8], "optB88-vdW": [0.28, 1.63, -2.8, -0.1, 1.9], "RPBE": [0.49, 1.72, -3.8, -0.9, 1.2], "bonds_at_the_saddle": "C–H 1.52 Å", "log10_prefactor": 14.2}]}, "the_precursor_alone": {"about": "One dose and purge of the precursor on the clean face at 400 °C, in rev-vdW-DF2's simulation.", "gases_given_off_less_taken_up_per_nm2": {"TiI3(g)": 46, "TiI4(g)": -43, "AlI3(g)": 10, "AlI(g)": 0.3}, "left_on_each_nm2": {"I*": 1.8, "TiI3*": 0.4, "AlI2*": 0.39, "TiI2*": 0.23}, "one_of_its_routes": "1/12 Al3Ti(s) + TiI4(g) → 1/4 AlI3(g) + 13/12 TiI3(g)", "steps": [{"step": "TiI4(g) → TiI4*", "values": "as above"}, {"step": "TiI4* → TiI3* + I*", "values": "as above"}, {"step": "TiI3* → TiI3(g)", "times": "13/12", "rev-vdW-DF2": [3.04, 3.04, -13.8, -8.3, -4.5], "r²SCAN+rVV10": [3.02, 3.02, -13.5, -8.1, -4.3], "optB88-vdW": [2.97, 2.97, -13.0, -7.7, -3.9], "RPBE": [1.77, 1.77, -0.2, 2.9, 5.0], "log10_prefactor": 18.5}, {"step": "1/3 Al3Ti(s) → 1/3 Ti(s) + Al*", "times": "1/4", "reaction_energy_eV": {"rev-vdW-DF2": 0.56, "r²SCAN+rVV10": 0.66, "optB88-vdW": 0.54, "RPBE": 0.55}}, {"step": "Ti(s) → Ti*", "times": "1/12", "reaction_energy_eV": {"rev-vdW-DF2": 0.8, "r²SCAN+rVV10": 0.58, "optB88-vdW": 0.79, "RPBE": 0.67}}, {"step": "Al* + I* → AlI*", "times": "1/4", "values": "as above"}, {"step": "AlI* + I* → AlI2*", "times": "1/4", "values": "as above"}, {"step": "AlI2* + I* → AlI3*", "times": "1/4", "values": "as above"}, {"step": "AlI3* → AlI3(g)", "times": "1/4", "values": "as above"}, {"step": "Ti* + I* → TiI*", "times": "1/12", "rev-vdW-DF2": [-0.76, 0.09, 11.2, 11.4, 11.5], "r²SCAN+rVV10": [-0.86, 0.12, 10.9, 11.1, 11.3], "optB88-vdW": [-0.76, 0.07, 11.5, 11.6, 11.7], "RPBE": [-0.89, 0.06, 11.5, 11.6, 11.7], "bonds_at_the_saddle": "Ti–I 4.96 Å", "log10_prefactor": 12.2}, {"step": "TiI* + I* → TiI2*", "times": "1/12", "rev-vdW-DF2": [-0.56, 0.12, 11.0, 11.2, 11.4], "r²SCAN+rVV10": [-0.5, 0.18, 10.3, 10.7, 10.9], "optB88-vdW": [-0.55, 0.1, 11.3, 11.4, 11.6], "RPBE": [-0.33, 0.27, 9.5, 10.0, 10.3], "bonds_at_the_saddle": "Ti–I 4.71 Å", "log10_prefactor": 12.3}, {"step": "TiI2* + I* → TiI3*", "times": "1/12", "rev-vdW-DF2": [-0.16, 0.17, 10.3, 10.6, 10.9], "r²SCAN+rVV10": [-0.1, 0.2, 10.0, 10.4, 10.6], "optB88-vdW": [-0.13, 0.14, 10.6, 10.9, 11.1], "RPBE": [-0.01, 0.21, 9.9, 10.3, 10.6], "bonds_at_the_saddle": "Ti–I 4.68 Å", "log10_prefactor": 12.1}]}, "by_thermodynamics": {"about": "Each reactant's most favourable overall reaction by itself or with the film, whatever its rate, among the calculated solids and this network's gases, by rev-vdW-DF2's free energy at 300 °C.", "TiI4": "none", "AlH3(N(CH3)3)": {"reaction": "3 Al3Ti(s) + AlH3(N(CH3)3)(g) → AlN(s) + 3 TiC(s) + 9 Al(s) + 6 H2(g)", "electronic energy, and free energy at 200, 300 and 400 °C with each gas at 1 bar, in eV": {"rev-vdW-DF2": [-2.67, -6.53, -7.11, -7.7], "r²SCAN+rVV10": [-2.65, -6.51, -7.09, -7.68], "optB88-vdW": [-2.82, -6.68, -7.26, -7.85], "RPBE": [-1.25, -5.11, -5.69, -6.28]}, "agreement": "The functionals agree on the sign at 300 °C, where they differ by up to 1.57 eV, or 23% of its mean size."}}, "decomposition_in_the_gas": {"method": "Single points in Gaussian bases in our DFT code, on PBE0-D3(BJ) structures, for the single steps that a search with the learned potential OrbMol-v2 found likeliest. Saddles have transition-state theory's rates, and bonds that break without one a ceiling, from rejoining at every collision. The rates are for 10 Pa of the vapour in 100 Pa of N2, and are forward ones alone, so less is lost where the products rejoin. Surfaces, chains and routes of several steps aren't counted, and can be far faster. Against 5 measured rates of silanes' and aluminium alkyls' eliminations at high pressure, the rates were off by a mean factor of 18.1 in ωB97M-V, 19.8 in PBE0-D3(BJ) and 86.0 in r²SCAN-D4. As free-energy barriers, in ωB97M-V, 8 differences between them of over 0.2 eV (0.68 on average) were 29% off, and 100% had the right sign. So ωB97M-V missed our pass mark (tenfold, with differences under 50% off and 85% right in sign). No transition metal's rate was checked, nor the slowing at low pressure. These rates aren't in the simulation.", "TiI4": {"fastest_at_400_°C": "TiI4 → TiI3 + I", "doubts": ["Some of these results are doubtful; see the notes after them."], "log10 of a ceiling on the calculated channels' forward rate per second at 200, 300 and 400 °C": {"ωB97M-V": [-5.8, -2.7, -0.6], "PBE0-D3(BJ)": [-9.5, -5.7, -3.1], "r²SCAN-D4": [-12.3, -7.9, -4.9], "ωB97M(2)": [-12.8, -8.3, -5.2], "CCSD(T)": [-11.4, -7.2, -4.3]}, "notes_on_the_results": {"doubts": ["ωB97M-V's energy of TiI4 → TiI3 + I is 59 kJ/mol below CCSD(T)'s 280 (both electronic), so the main value is unsure."]}}, "AlH3(N(CH3)3)": {"fastest_at_400_°C": "AlH3(N(CH3)3) → AlH3 + N(CH3)3", "log10 of a ceiling on the calculated channels' forward rate per second at 200, 300 and 400 °C": {"ωB97M-V": [2.3, 4.2, 5.3], "PBE0-D3(BJ)": [2.3, 4.2, 5.3], "r²SCAN-D4": [2.0, 4.1, 5.2], "ωB97M(2)": [2.2, 4.2, 5.3], "CCSD(T)": [2.1, 4.1, 5.3]}}}}, "simulated_growth": {"about": "Simulated every 25 °C. Growth is the metal's atoms a nm² in the last cycle, and counts from 0.15. It's unlimited, as in chemical vapour deposition, if it's over 30 or if a dose of the precursor by itself still deposits over a quarter as much after 200 to 1,900 s of it, on the shared steps, which lack any traps or routes that this cycle's add. That deposit may then still be changing, by tenfold or more. What one reactant deposits otherwise is named at about that share, and etching is a net loss of the metal. Such rates assume an endless supply of gas. Self-limited growth needn't be saturated, since the cycle may clear the residues that stop a reactant by itself. A window is where growth is self-limited, the metal's share of the deposit is within 9 at.% of the film's, the precursor doesn't go on depositing with its residues, and no foreign solid is named. One is named only if it's favoured at the end of every dose (in unlimited growth, of the precursor's), among the elements and the incomplete set of compounds, nearly all binary, that were calculated. The face also has to hold over one atom a nm² of each of its foreign elements, even if only in whole ligands, so a solid may be favoured within a window too. Of several, the one that gains most for each of its atoms is named, though another may be more stable. All four functionals put every checked deposition from a halide, a carbonyl or RuO4 too far uphill, by about half of its enthalpy's mean size, so a lack of growth, or etching, may be false even where they agree.", "doubt": "No calculated solid limits how fast AlH2I, AlHI2 and AlH3 can leave, so that volatility is assumed. TiI3 (which is assumed to be as volatile as TiBr3) leaves as fast as its vapour pressure in the model allows at 200 to 275 °C in r²SCAN+rVV10; 200 to 225 °C in optB88-vdW. That rate is an upper bound, and the pressure can be several powers of ten off, so any etching, onset or end of growth there is unsure. In rev-vdW-DF2 at 200 to 400 °C a dose converts or removes nearly all of the main solid in the one layer within reach, so with a deeper reach it might go on. Near or below the simulated amounts of N*, DFT's layers rebuild the face or react, so their saturation is unsure, and a real face may go on reacting.", "rev-vdW-DF2": {"outcomes": {"50 to 125 °C": "the cycles deposit an excess of the co-reactant's metal; the co-reactant by itself, from the clean face, goes on depositing its own metal", "150 to 175 °C": "the cycles deposit an excess of the co-reactant's metal, off the film's composition; the co-reactant by itself, from the clean face, goes on depositing its own metal", "200 to 250 °C": "the cycles deposit an excess of the co-reactant's metal, off the film's composition; a dose converts or removes nearly all of the main solid within reach, so the amounts may depend on that assumed depth; the co-reactant by itself, from the clean face, goes on depositing its own metal", "275 to 400 °C": "the cycles deposit an excess of the co-reactant's metal, off the film's composition, with solid AlN favoured; a dose converts or removes nearly all of the main solid within reach, so the amounts may depend on that assumed depth; the co-reactant by itself, from the clean face, goes on depositing its own metal", "425 °C": "the cycles deposit an excess of the co-reactant's metal, off the film's composition, with solid TiN favoured; a dose converts or removes nearly all of the main solid within reach, so the amounts may depend on that assumed depth; the co-reactant by itself, from the clean face, goes on depositing its own metal", "450 to 525 °C": "the cycles deposit an excess of the co-reactant's metal; a dose converts or removes nearly all of the main solid within reach, so the amounts may depend on that assumed depth; the co-reactant by itself, from the clean face, goes on depositing its own metal", "550 °C": "the cycles deposit an excess of the co-reactant's metal; the co-reactant by itself, from the clean face, goes on depositing its own metal", "575 to 600 °C": "the cycles deposit an excess of the co-reactant's metal; a dose converts or removes nearly all of the main solid within reach, so the amounts may depend on that assumed depth; the co-reactant by itself, from the clean face, goes on depositing its own metal", "625 to 650 °C": "the cycles deposit an excess of the co-reactant's metal; the co-reactant by itself, from the clean face, goes on depositing its own metal"}, "°C": [100, 150, 200, 250, 300, 350, 400], "Ti in a cycle": [0.01, 0.35, 5.0, 8.6, 12, 10, 4.7], "Al in a cycle": [910000, 9200000, 13000000, 12000000, 12000000, 1500, 24000], "Ti from the precursor alone": [0, 0, -0.011, -0.039, "etches all within reach", "etches all within reach", "etches all within reach"], "atoms from AlH3(N(CH3)3) alone, in one dose after a long exposure of the clean face": [700000, 7500000, 13000000, 12000000, 110, 1900, 25000], "still_changing_in_the_last_cycle": "325 to 400 °C"}, "r²SCAN+rVV10": {"outcomes": {"50 to 75 °C": "the cycles deposit an excess of the co-reactant's metal; the co-reactant by itself, from the clean face, goes on depositing its own metal", "100 to 175 °C": "the cycles deposit an excess of the co-reactant's metal, off the film's composition; the co-reactant by itself, from the clean face, goes on depositing its own metal", "200 to 275 °C": "the cycles deposit an excess of the co-reactant's metal, off the film's composition; a dose converts or removes nearly all of the main solid within reach, so the amounts may depend on that assumed depth; the co-reactant by itself, from the clean face, goes on depositing its own metal", "300 °C": "the cycles deposit an excess of the co-reactant's metal, off the film's composition, with solid AlN favoured; a dose converts or removes nearly all of the main solid within reach, so the amounts may depend on that assumed depth; the co-reactant by itself, from the clean face, goes on depositing its own metal", "325 °C": "the cycles deposit an excess of the co-reactant's metal, off the film's composition, with solid TiN favoured; a dose converts or removes nearly all of the main solid within reach, so the amounts may depend on that assumed depth; the co-reactant by itself, from the clean face, goes on depositing its own metal", "350 °C": "the cycles deposit an excess of the co-reactant's metal, with solid TiN favoured; a dose converts or removes nearly all of the main solid within reach, so the amounts may depend on that assumed depth; the co-reactant by itself, from the clean face, goes on depositing its own metal", "375 to 600 °C": "the cycles deposit an excess of the co-reactant's metal; a dose converts or removes nearly all of the main solid within reach, so the amounts may depend on that assumed depth; the co-reactant by itself, from the clean face, goes on depositing its own metal", "625 to 650 °C": "the cycles deposit an excess of the co-reactant's metal; the co-reactant by itself, from the clean face, goes on depositing its own metal"}, "°C": [100, 150, 200, 250, 300, 350, 400], "Ti in a cycle": [0.15, 0.5, 5.3, 6.3, 2.1, 0.031, 0], "Al in a cycle": [110000, 1400000, 9500000, 12000000, 12000000, 630, 550], "Ti from the precursor alone": [0, -0.013, -0.022, "etches all within reach", "etches all within reach", "etches all within reach", "etches all within reach"], "atoms from AlH3(N(CH3)3) alone, in one dose after a long exposure of the clean face": [23000, 360000, 3200000, 670, 92, 150, 540], "still_changing_in_the_last_cycle": "325 to 400 °C"}, "optB88-vdW": {"outcomes": {"50 to 100 °C": "the cycles deposit an excess of the co-reactant's metal; the co-reactant by itself, from the clean face, goes on depositing its own metal", "125 to 150 °C": "the cycles deposit an excess of the co-reactant's metal, off the film's composition; the co-reactant by itself, from the clean face, goes on depositing its own metal", "175 to 225 °C": "the cycles deposit an excess of the co-reactant's metal, off the film's composition; a dose converts or removes nearly all of the main solid within reach, so the amounts may depend on that assumed depth; the co-reactant by itself, from the clean face, goes on depositing its own metal", "250 to 375 °C": "the cycles deposit an excess of the co-reactant's metal, off the film's composition, with solid AlN favoured; a dose converts or removes nearly all of the main solid within reach, so the amounts may depend on that assumed depth; the co-reactant by itself, from the clean face, goes on depositing its own metal", "400 °C": "the cycles deposit an excess of the co-reactant's metal, off the film's composition, with solid TiN favoured; a dose converts or removes nearly all of the main solid within reach, so the amounts may depend on that assumed depth; the co-reactant by itself, from the clean face, goes on depositing its own metal", "425 to 650 °C": "the cycles deposit an excess of the co-reactant's metal; a dose converts or removes nearly all of the main solid within reach, so the amounts may depend on that assumed depth; the co-reactant by itself, from the clean face, goes on depositing its own metal"}, "°C": [100, 150, 200, 250, 300, 350, 400], "Ti in a cycle": [0.029, 1.2, 8.2, 11, 13, 9.4, 0.45], "Al in a cycle": [430000, 6900000, 13000000, 12000000, 21000, 730, 410], "Ti from the precursor alone": [0, 0, -0.0059, "etches all within reach", "etches all within reach", "etches all within reach", "etches all within reach"], "atoms from AlH3(N(CH3)3) alone, in one dose after a long exposure of the clean face": [490000, 5500000, 13000000, 320000, 74, 40, 430], "still_changing_in_the_last_cycle": "300 to 400 and 450 to 475 °C"}, "RPBE": {"outcomes": {"50 to 75 °C": "the cycles deposit an excess of the co-reactant's metal; the co-reactant by itself, from the clean face, goes on depositing its own metal", "100 °C": "the cycles deposit an excess of the co-reactant's metal, off the film's composition; the co-reactant by itself, from the clean face, goes on depositing its own metal", "125 to 225 °C": "the cycles deposit an excess of the co-reactant's metal, off the film's composition; a dose converts or removes nearly all of the main solid within reach, so the amounts may depend on that assumed depth; the co-reactant by itself, from the clean face, goes on depositing its own metal", "250 to 550 °C": "the cycles deposit an excess of the co-reactant's metal; a dose converts or removes nearly all of the main solid within reach, so the amounts may depend on that assumed depth; the co-reactant by itself, from the clean face, goes on depositing its own metal", "575 to 600 °C": "the cycles deposit an excess of the co-reactant's metal; the co-reactant by itself, from the clean face, goes on depositing its own metal", "625 °C": "the cycles deposit an excess of the co-reactant's metal; a dose converts or removes nearly all of the main solid within reach, so the amounts may depend on that assumed depth; the co-reactant by itself, from the clean face, goes on depositing its own metal", "650 °C": "the cycles deposit an excess of the co-reactant's metal; the co-reactant by itself, from the clean face, goes on depositing its own metal"}, "°C": [100, 150, 200, 250, 300, 350, 400], "Ti in a cycle": [0.79, 5.0, 5.0, 0, 0, 0, 0], "Al in a cycle": [230000, 980000, 1700000, 1900000, 1600000, 1100000, 720000], "Ti from the precursor alone": [0.011, "etches all within reach", "etches all within reach", "etches all within reach", "etches all within reach", "etches all within reach", "etches all within reach"], "atoms from AlH3(N(CH3)3) alone, in one dose after a long exposure of the clean face": [320000, 1000000, 1700000, 1900000, 1600000, 1100000, 720000]}, "rev-vdW-DF2, if every adsorbate crowds every other": {"50 to 100 °C": "the cycles deposit an excess of the co-reactant's metal; the co-reactant by itself, from the clean face, goes on depositing its own metal", "125 to 200 °C": "the cycles deposit an excess of the co-reactant's metal, off the film's composition; the co-reactant by itself, from the clean face, goes on depositing its own metal", "225 to 400 °C": "the cycles deposit an excess of the co-reactant's metal, off the film's composition; a dose converts or removes nearly all of the main solid within reach, so the amounts may depend on that assumed depth; the co-reactant by itself, from the clean face, goes on depositing its own metal", "425 °C": "the cycles deposit an excess of the co-reactant's metal, with solid TiN favoured; a dose converts or removes nearly all of the main solid within reach, so the amounts may depend on that assumed depth; the co-reactant by itself, from the clean face, goes on depositing its own metal", "450 to 600 °C": "the cycles deposit an excess of the co-reactant's metal; a dose converts or removes nearly all of the main solid within reach, so the amounts may depend on that assumed depth; the co-reactant by itself, from the clean face, goes on depositing its own metal", "625 °C": "the cycles deposit an excess of the co-reactant's metal; the co-reactant by itself, from the clean face, goes on depositing its own metal", "650 °C": "the cycles deposit an excess of the co-reactant's metal; a dose converts or removes nearly all of the main solid within reach, so the amounts may depend on that assumed depth; the co-reactant by itself, from the clean face, goes on depositing its own metal"}, "rev-vdW-DF2, if a metal atom can join or leave the film with one halogen, as at a kink": {"50 °C": "the cycles deposit an excess of the co-reactant's metal, off the film's composition; the co-reactant by itself, from the clean face, goes on depositing its own metal", "75 to 225 °C": "the cycles deposit an excess of the co-reactant's metal, off the film's composition; a dose converts or removes nearly all of the main solid within reach, so the amounts may depend on that assumed depth; the co-reactant by itself, from the clean face, goes on depositing its own metal", "250 to 400 °C": "the cycles deposit an excess of the co-reactant's metal, off the film's composition, with solid AlN favoured; a dose converts or removes nearly all of the main solid within reach, so the amounts may depend on that assumed depth; the co-reactant by itself, from the clean face, goes on depositing its own metal", "425 °C": "the cycles deposit an excess of the co-reactant's metal, off the film's composition, with solid TiN favoured; a dose converts or removes nearly all of the main solid within reach, so the amounts may depend on that assumed depth; the co-reactant by itself, from the clean face, goes on depositing its own metal", "450 to 525 °C": "the cycles deposit an excess of the co-reactant's metal; a dose converts or removes nearly all of the main solid within reach, so the amounts may depend on that assumed depth; the co-reactant by itself, from the clean face, goes on depositing its own metal", "550 °C": "the cycles deposit an excess of the co-reactant's metal; the co-reactant by itself, from the clean face, goes on depositing its own metal", "575 to 600 °C": "the cycles deposit an excess of the co-reactant's metal; a dose converts or removes nearly all of the main solid within reach, so the amounts may depend on that assumed depth; the co-reactant by itself, from the clean face, goes on depositing its own metal", "625 to 650 °C": "the cycles deposit an excess of the co-reactant's metal; the co-reactant by itself, from the clean face, goes on depositing its own metal"}}, "one_simulated_cycle": {"about": "Cycle 5 of rev-vdW-DF2's simulation at 150 °C, on each nm². Only the largest amounts are given.", "doses": [{"dose": "TiI4", "gases_given_off_less_taken_up": {"TiI4(g)": -0.68, "AlI3(g)": 0.37, "TiI3(g)": 0.011}, "left_after_its_purge": {"Al*": 7.8, "AlI2*": 3.0, "TiI3*": 1.5, "TiI2*": 1.1, "AlI*": 0.56}, "change_in_solids": {"Al(s)": -1.1, "Al3Ti(s)": 0.27}}, {"dose": "AlH3(N(CH3)3)", "gases_given_off_less_taken_up": {"H2(g)": 14000000, "AlH3(N(CH3)3)(g)": -9200000, "N(CH3)3(g)": 9200000, "TiI4(g)": 0.32, "AlH2I(g)": 0.18, "AlHI2(g)": 0.057, "AlH3(g)": 0.055}, "left_after_its_purge": {"Al*": 7.8, "AlI2*": 3.0, "TiI2*": 1.5, "TiI3*": 0.74, "AlI*": 0.62, "I*": 0.075}, "change_in_solids": {"Al(s)": 9200000, "Al3Ti(s)": 0.083}}]}, "simulated_window_up_to_400_°C": {"rev-vdW-DF2": "none", "r²SCAN+rVV10": "none", "optB88-vdW": "none", "RPBE": "none", "agreement": "No functional has one.", "rev-vdW-DF2, if every adsorbate crowds every other": "none", "rev-vdW-DF2, if a metal atom can join or leave the film with one halogen, as at a kink": "none"}}